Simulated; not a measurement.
{"formula": "Ni3PtO2(BO3)2", "space_group": "C2/m", "property": "band gap", "method": {"name": "HSE06, without phonons or spin–orbit coupling, but for the values that name the coupling", "program": "dft", "known_error": "In our tests on 44 magnetic insulators of 3d metals, HSE06 missed the measured gap, mostly an edge of absorption, by 0.7 eV on average, and was usually too wide."}, "notes": ["Whether the gap is direct is judged in the zone of the magnetic cell, which is twice as large as the crystal's primitive cell and folds its bands.", "Excitations within a partly filled d shell can absorb light far below this gap.", "That is with the moments along c, and is only an estimate, since a magnet's band edges may be other states in the two methods.", "The remaining notes are on the crystal's structure and ground state.", "r²SCAN+U can choose the wrong magnetic order, or give one to a crystal that really has none."], "structure": {"cell": {"a": 16.596, "b": 3.111, "c": 5.221, "beta": 90.97}, "sites": [["Ni", "2a", 0, 0, 0], ["Ni", "4i", 0.1834, 0, 0.344], ["Pt", "2d", 0, 0.5, 0.5], ["B", "4i", 0.3488, 0, 0.1494], ["O", "4i", 0.0589, 0, 0.3418], ["O", "4i", 0.3074, 0, 0.373], ["O", "4i", 0.3203, 0, 0.9087], ["O", "4i", 0.4359, 0, 0.1693]], "relaxed_in": "r²SCAN+U (U = 2.4 eV on Ni)", "starting_structure": "a guess, made by putting other elements into another crystal's structure, and relaxing or resizing it with learned potentials"}, "values": {"band_gap_eV": 3.58, "gap_type": "indirect", "least_direct_gap_eV": 3.68, "band_gap_with_spin_orbit_eV": 3.62, "sizes_of_the_largest_moments_within_atomic_spheres_μB": {"Ni": 1.73}}, "ground_state": {"method": "r²SCAN+U", "program": "dft", "energy_above_hull_meV_per_atom": 0, "band_gap_eV": 2.51, "band_gap_with_spin_orbit_eV": 2.54, "magnetic_order": "antiferromagnetic"}, "notes_on_the_results": {"notes": ["The gap with spin–orbit coupling is HSE06's, plus the 0.04 eV that the coupling adds to the gap in r²SCAN+U on this structure."]}, "run_times": {"this_property": ["HSE06 single point with band energies (28 atoms, 40 k-points, bands at 8 k-points, spin-polarised): 2.2 min on 16 vCPUs (Intel Xeon)."]}}